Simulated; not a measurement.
{"step": "SiH3CH3* → CH3* + SiH3*", "covered_by": "Si*, 18 in the cell, or 16.1 a nm²", "face": "CoSi₂(111)", "about": "Part of a network of reactions for the thermal atomic layer deposition of CoSi2 on itself. The slab was cut from the crystal at rev-vdW-DF2's lattice (a = 5.349 Å), and is 10.7 Å thick, with its lowest 50% of atoms held and Si outermost. In rev-vdW-DF2 it had the lowest surface energy of 18 endings of 9 low-index faces that aren't polar, each in its smallest cell, at chemical potentials midway between those of the film's equilibria with its two neighbouring solids. In rev-vdW-DF2's tests of this slab with Cl, CO and an adatom, a finer k-mesh than the energies' moved an energy of adsorption by up to 0.02 eV (1.6%), a wider cell (where the site was the same) by 0.01 eV (1.2%), and more held layers by 0.09 eV (7.5%), where the percentages are of those energies' mean size.", "method": "Plane-wave PAW DFT in our DFT code. rev-vdW-DF2 made the structures and vibrations, from starts that learned potentials proposed, and r²SCAN+rVV10, optB88-vdW and RPBE are single points on those structures. optB88-vdW is close kin to rev-vdW-DF2, so their agreement shows little. RPBE has no dispersion, so it binds large fragments too weakly, to the slab and to each other. A star marks what is adsorbed. Energies are electronic, with no zero-point energy unless they say so. PET-MAD ran with D3 dispersion. The slab is Co36Si72, with its lowest 54 atoms held, in a cell of 1.12 nm² by 30 Å, with a dipole correction. Its k-mesh is 2×2 shifted for structures and 3×3 shifted for energies, which are extrapolated from a Gaussian smearing of 0.2 eV. Each energy had a search for lower electronic states. rev-vdW-DF2's also tested for a magnet, and the other methods have spin only where it found one. In a bond or a structure the slab's atoms are marked (s) and the layer's (l), and z is from the slab's highest atom under the layer alone. Atoms count as bonded within 1.22 times the sum of their covalent radii plus 0.1 Å, and hollows of different stacking aren't told apart. Wavenumbers are with the slab held still, so by the reduced mass the stretch of a bond to one of its atoms is too low, by up to about half where that atom is much the lighter. The layer is held still too, so the stretch of a heavy atom's bond to one of its light atoms can be several times too low. The layer serves as the surface. Its atoms stay near their places in the lowest arrangement found in which all touch the slab, and none of the slab's moves by over about 1.8 Å. Each energy is taken against that layer alone. Whatever the equation names is added to the whole layer. Whether such a layer would form, or last at a process's temperature, isn't tested here. Each reactant and product is at its lowest found, in a cell of its own with the whole layer. But SiH3CH3* was sought by landing the free molecule, so a lower form may lie behind a barrier. A path may pass through such a form, and the values still count from the given one.", "the_layer_alone_in_rev-vdW-DF2": {"copies_by_their_bonds": {"Si to 1 Si": 9, "Si to 1 Co and 3 Si": 9}, "contacts_of_bonding_length_between_copies": {"Si–Si": 27}}, "search": "The learned potential PET-MAD began 18 scans and 40 guesses with the bonds half made, and refined the lowest. DFT tried 3 of its lowest paths, and a lower one may exist. Moves between sites are taken to be faster than the step.", "known_errors": ["Against 15 barriers of small molecules on Ru, Rh, Ir and NiAl, derived from measurements (three are those of functionals that match molecular beams, one of them RPBE), the mean absolute error was 0.41 eV (46% of the mean size) in rev-vdW-DF2, 0.50 (55%) in r²SCAN+rVV10, 0.35 (39%) in optB88-vdW and 0.16 (18%) in RPBE. On average rev-vdW-DF2 put the 7 from the gas 0.56 eV (77%) too low, the 5 splittings on the surface 0.29 eV (31%) too low and the 3 recombinations 0.28 eV (22%) too high. In rev-vdW-DF2, 29 differences between them of over 0.2 eV (0.87 on average) were 58% off, and 86% had the right sign. So rev-vdW-DF2 missed our pass mark (0.2 eV and 25%, with differences under 50% off and 85% right in sign). RPBE met it. Trends between faces are barely tested. No measured case had a halogen, a precursor or a large ligand, or was on Mo or a silicide.", "That check is of clean faces. Among spectators only two values were checked, water's binding among O on Ru and CO's barrier to burning among O on Rh (with 0.44 of a layer, against the measured 0.5), and the mean absolute error was 0.18 eV (20% of the mean size) in rev-vdW-DF2, 0.33 (37%) in r²SCAN+rVV10, 0.18 (21%) in optB88-vdW and 0.27 (30%) in RPBE. These are too few for a pass.", "A lower arrangement may exist. A fragment that is no step's reactant has seldom had such a start.", "Of 161 random states and tops on covered faces, a search twice as long from another seed found one lower by over 0.1 eV for 29 (18%), by 1.12 eV at most, and only a higher one for 25. It found one for 1 of the 2 that had none.", "In 14 random cases with no spin in the narrower cells, VASP's r²SCAN+rVV10 gave the saddles' heights over their two ends within 0.008 eV of this program's on average (1.0% of their mean size), and 0.04 eV at worst."], "outcome": "The top is a saddle that was converged on DFT's forces, with a negative curvature along its mode. DFT relaxations from its two sides gave the structures before and after it. Those could stop at 0.05 eV/Å, so either may be a shelf and no true minimum.", "top_above_the_reactants_eV": {"covered": {"rev-vdW-DF2": 1.5, "r²SCAN+rVV10": 1.39, "optB88-vdW": 1.59, "RPBE": 1.75, "range": "0.36 eV, 23% of their mean size (0.20 eV without RPBE)"}, "clean": {"rev-vdW-DF2": 1.71, "r²SCAN+rVV10": 1.65, "optB88-vdW": 1.8, "RPBE": 1.96}}, "top_above_the_free_molecule_eV": {"covered": {"rev-vdW-DF2": 1.25, "r²SCAN+rVV10": 1.13, "optB88-vdW": 1.27, "RPBE": 1.9, "range": "0.77 eV, 55% of their mean size (0.14 eV without RPBE)", "signs": "agree"}, "clean": {"rev-vdW-DF2": 1.43, "r²SCAN+rVV10": 1.37, "optB88-vdW": 1.46, "RPBE": 2.1}}, "top_above_the_products_eV": {"covered": {"rev-vdW-DF2": 2.5, "r²SCAN+rVV10": 2.62, "optB88-vdW": 2.57, "RPBE": 2.55, "range": "0.12 eV, 5% of their mean size (0.12 eV without RPBE)"}, "clean": {"rev-vdW-DF2": 2.44, "r²SCAN+rVV10": 2.64, "optB88-vdW": 2.41, "RPBE": 2.41}}, "reaction_energy_eV": {"covered": {"rev-vdW-DF2": -1.0, "r²SCAN+rVV10": -1.23, "optB88-vdW": -0.99, "RPBE": -0.8, "range": "0.43 eV, 43% of their mean size (0.24 eV without RPBE)", "signs": "agree"}, "clean": {"rev-vdW-DF2": -0.74, "r²SCAN+rVV10": -0.99, "optB88-vdW": -0.61, "RPBE": -0.44}}, "rise_of_the_top_from_the_clean_face_eV": {"rev-vdW-DF2": -0.18, "r²SCAN+rVV10": -0.24, "optB88-vdW": -0.19, "RPBE": -0.2, "range": "0.06 eV, 30% of their mean size (0.06 eV without RPBE)", "signs": "agree"}, "rates": {"about": "By transition-state theory, at kT/h over the highest in free energy of the top and the two sides, with no tunnelling, diffusion or count of equivalent paths. Where two fragments meet, a constant is per site, and is to be multiplied by both coverages. The adsorbate's atoms vibrate harmonically on a rigid slab, with imaginary modes and those under 50 cm⁻¹ raised to that, which understates the entropy of what is loosely bound. They leave out the layer's own vibrations and the entropy of its arrangements.", "°C": [200, 300, 400], "forward": {"rev-vdW-DF2_zero_point_change_to_the_top_eV": -0.05, "rev-vdW-DF2_prefactor_over_the_top_at_300_°C_per_s": "9.8e+10", "log10_rate_constant_per_s": {"rev-vdW-DF2": [-4.5, -1.8, 0.1], "r²SCAN+rVV10": [-3.3, -0.8, 0.9], "optB88-vdW": [-5.4, -2.5, -0.5], "RPBE": [-7.1, -4.0, -1.8], "range": [3.8, 3.2, 2.7], "range_without_RPBE": [2.1, 1.7, 1.4]}}, "backward": {"rev-vdW-DF2_zero_point_change_to_the_top_eV": -0.02, "rev-vdW-DF2_prefactor_over_the_top_at_300_°C_per_s": "4.5e+11", "log10_rate_constant_per_s": {"rev-vdW-DF2": [-14.7, -10.1, -6.9], "r²SCAN+rVV10": [-16.0, -11.2, -7.8], "optB88-vdW": [-15.5, -10.8, -7.4], "RPBE": [-15.3, -10.6, -7.3], "range": [1.3, 1.1, 0.9], "range_without_RPBE": [1.3, 1.1, 0.9]}}, "from_the_gas": {"about": "Of an ideal gas that is trapped at every collision, and then either leaves or takes this step, on 15 sites a nm².", "collisions_per_site_and_s_at_10_Pa": [12000.0, 11000.0, 10000.0], "log10_chance_per_collision": {"rev-vdW-DF2": [-16.8, -14.4, -12.7], "r²SCAN+rVV10": [-15.6, -13.4, -11.8], "optB88-vdW": [-17.0, -14.6, -12.8], "RPBE": [-23.8, -20.1, -17.5], "range": [8.2, 6.7, 5.7], "range_without_RPBE": [1.4, 1.2, 1.0]}}}, "in_rev-vdW-DF2": {"apart": {"SiH3CH3*": "no bond to the slab", "CH3*": "C to 1 Si", "SiH3*": "Si to 1 Si"}, "along_the_path": {"before": {"eV_against_the_top_on_the_structures_mesh": -1.48, "parting_C1–Si5_Å": 1.88, "bonded": "no bond to the slab"}, "top": {"eV_against_the_top_on_the_structures_mesh": 0.0, "parting_C1–Si5_Å": 2.26, "bonded": "C to 1 Si"}, "after": {"eV_against_the_top_on_the_structures_mesh": -2.45, "parting_C1–Si5_Å": 4.09, "bonded": "C to 1 Si; Si to 1 Si"}}, "at_the_top": {"bonds_to_the_slab_Å": {"C1–Si(l)": [2.02]}, "own_bonds_Å": {"C1–H2": 1.11, "C1–H3": 1.11, "C1–H4": 1.09, "C1–Si5": 2.26, "Si5–H6": 1.49, "Si5–H7": 1.48, "Si5–H8": 1.49}, "bader_charge_e": -0.09, "bader_charges_e": {"C1": -0.82, "H2": 0.08, "H3": 0.08, "H4": 0.08, "Si5": 2.4, "H6": -0.65, "H7": -0.63, "H8": -0.63}, "work_function_eV": {"the_layer_alone": 5.13, "with_it": 4.22}, "wavenumbers_cm-1": "378i 40 98 150 169 257 270 319 471 550 735 818 864 912 945 983 1225 1368 2128 2165 2208 2740 2896 3087", "structure_Å": "C1 0.00 0.00 4.36; H2 0.45 1.01 4.25; H3 0.55 -0.94 4.15; H4 -0.75 -0.08 5.15; Si5 1.94 0.02 5.52; H6 1.11 0.00 6.76; H7 2.69 -1.26 5.44; H8 2.69 1.30 5.50; Si(l) -0.70 0.03 2.46"}}, "notes": ["SiH3CH3* is taken as it lands from the gas, with no full bond from its Si to the slab. A form with one may be much lower, and may be the one in which it lands on another face.", "In RPBE the reactant lies above the free molecule at this structure, so barriers and rates from that state mean little there."], "run_times": ["a search for a fragment's layers with the learned potential PET-MAD (134 atoms): 4,875 s on 16 vCPUs (AMD EPYC).", "anneals by molecular dynamics, and relaxations with a learned potential, and not DFT (126 atoms): 145 s on one shared H100.", "relaxations with a learned potential, and not DFT (126 atoms): 2 s on one shared H100.", "rev-vdW-DF2 relaxation of a slab in our DFT code, 3 runs (126 atoms): 55 to 111 s each on 16 vCPUs (AMD EPYC, Intel Xeon).", "rev-vdW-DF2 single point on a slab in our DFT code, with a search for lower electronic states, 4 runs (126 to 134 atoms): 33 to 865 s each on 16 vCPUs (AMD EPYC, Intel Xeon).", "a search for a fragment's poses with the learned potential PET-MAD (134 atoms): 593 s on 16 vCPUs (Intel Xeon).", "a search for a step's saddles with the learned potential PET-MAD (134 atoms): 4,002 s on 16 vCPUs (AMD EPYC).", "rev-vdW-DF2 search for a saddle and its ends in our DFT code, with the learned potential PET-MAD choosing the steps (134 atoms): 3,346 s on 16 vCPUs (Intel Xeon).", "r²SCAN+rVV10 single point on a slab in our DFT code, with a search for lower electronic states, 2 runs (126 to 134 atoms): 220 to 298 s each on 16 vCPUs (AMD EPYC, Intel Xeon).", "optB88-vdW single point on a slab in our DFT code, with a search for lower electronic states, 2 runs (126 to 134 atoms): 64 to 159 s each on 16 vCPUs (AMD EPYC, Intel Xeon).", "RPBE single point on a slab in our DFT code, with a search for lower electronic states, 2 runs (126 to 134 atoms): 44 to 60 s each on 16 vCPUs (AMD EPYC).", "rev-vdW-DF2 force constants of an adsorbate by finite differences in our DFT code, 2 runs (134 atoms): 432 to 709 s each on 16 vCPUs (AMD EPYC, Intel Xeon)."]}